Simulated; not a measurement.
{"formula": "Cd2V2O7", "space_group": "C2/m", "property": "Seebeck coefficient against doping and temperature", "of": {"carriers": "electrons"}, "method": {"name": "Boltzmann equation at a constant relaxation time, on HSE06's bands with spin–orbit coupling, as our own script fitted them to its levels and r²SCAN's", "program": "The DFT code and BoltzTraP2 26.3.1", "known_error": "In our only tests with gaps over 1 eV in r²SCAN, on three oxides and TiCoSb, whose gaps reach 2.2 eV, it fell short of all 14 measured coefficients, typically by a third."}, "notes": ["BoltzTraP2 interpolated the bands from 293 k-points that symmetry leaves distinct, and misses further points near the edges by about 2 meV.", "Each mass is that of one parabolic band with as many electrons and the same conductivity or Seebeck coefficient.", "The values without an axis are for grains of all orientations side by side. In so low a symmetry the axes are the conductivity's principal ones, which are found anew at each doping and temperature.", "While one sign of carrier conducts, the coefficient depends on how the relaxation time changes with energy, and not on its length. The second set of values has scattering in proportion to the density of states, which in doped crystals missed measurements by more, nearly always falling short, and sometimes had the wrong sign.", "Doping only moves the Fermi level in the static crystal's bands, which is crude at 10²¹ per cm³. Phonon drag and polarons are left out, and whether the crystal can be so doped or so heated isn't calculated.", "The remaining notes are on the crystal's structure and ground state.", "In our tests on thirteen oxides of pentavalent V, the gap in r²SCAN was from 13% narrower than the measured one to 30% wider, and more often wider."], "caution": "Some of these results are doubtful; see the notes after them.", "structure": {"cell": {"a": 7.049, "b": 9.028, "c": 4.991, "beta": 103.09}, "sites": [["Cd", "4g", 0, 0.3059, 0], ["V", "4i", 0.2267, 0, 0.4083], ["O", "2c", 0, 0, 0.5], ["O", "4i", 0.3949, 0, 0.7113], ["O", "8j", 0.2376, 0.1552, 0.2203]], "relaxed_in": "r²SCAN", "starting_structure": "a calculated one from the Materials Project"}, "values": {"net_doping_per_cm3": [1e+18, 1e+19, 1e+20, 1e+21], "seebeck_coefficient_microvolt_per_K": {"300 K": [-620, -422, -231, -91], "600 K": [-724, -526, -330, -154], "900 K": [-775, -577, -379, -189]}, "seebeck_coefficient_with_scattering_by_density_of_states_microvolt_per_K": {"300 K": [-557, -360, -172, -26], "600 K": [-649, -451, -256, -83], "900 K": [-708, -510, -313, -130]}, "seebeck_coefficient_by_axis_microvolt_per_K": {"best conducting": {"300 K": [-620, -422, -231, -91], "600 K": [-725, -527, -331, -155], "900 K": [-776, -577, -380, -190]}, "second": {"300 K": [-621, -423, -232, -90], "600 K": [-720, -521, -326, -146], "900 K": [-766, -568, -371, -179]}, "third": {"300 K": [-619, -421, -231, -93], "600 K": [-730, -532, -336, -163], "900 K": [-785, -586, -389, -200]}}, "conductivity_over_relaxation_time_1e18_per_ohm_m_s": {"300 K": [0.017, 0.17, 1.7, 14], "600 K": [0.014, 0.14, 1.4, 12], "900 K": [0.011, 0.11, 1.1, 9.8]}, "conductivity_over_relaxation_time_by_axis_1e18_per_ohm_m_s": {"best conducting": {"300 K": [0.025, 0.25, 2.5, 21], "600 K": [0.02, 0.2, 2.0, 17], "900 K": [0.016, 0.16, 1.6, 14]}, "second": {"300 K": [0.016, 0.16, 1.6, 13], "600 K": [0.013, 0.13, 1.2, 11], "900 K": [0.0098, 0.098, 0.97, 8.5]}, "third": {"300 K": [0.01, 0.1, 1.0, 8.4], "600 K": [0.0085, 0.085, 0.83, 7.4], "900 K": [0.007, 0.07, 0.69, 6.4]}}, "fermi_level_above_the_conduction_band_bottom_eV": {"300 K": [-0.12, -0.06, 0.0, 0.12], "600 K": [-0.31, -0.19, -0.06, 0.08], "900 K": [-0.52, -0.34, -0.16, 0.04]}, "conductivity_mass_in_electron_masses": {"300 K": [1.6, 1.7, 1.7, 2.0], "600 K": [2.0, 2.0, 2.1, 2.4], "900 K": [2.6, 2.6, 2.6, 2.9]}, "seebeck_mass_in_electron_masses": {"300 K": [2.7, 2.7, 2.7, 3.2], "600 K": [3.0, 3.0, 3.0, 3.2], "900 K": [2.9, 2.9, 2.9, 2.9]}, "highest_power_factor_over_relaxation_time_1e10_W_per_m_K2_s": {"300 K": 12, "600 K": 28, "900 K": 35}, "doping_at_that_power_factor_per_cm3": {"300 K": 9e+20, "600 K": 1e+21, "900 K": 1e+21}, "seebeck_coefficient_at_that_power_factor_microvolt_per_K": {"300 K": -95, "600 K": -156, "900 K": -189}, "with_a_coefficient_of_at_least_100_microvolt_per_K": {"highest_power_factor_over_relaxation_time_1e10_W_per_m_K2_s": {"300 K": 12}, "doping_at_that_power_factor_per_cm3": {"300 K": 8e+20}, "seebeck_coefficient_at_that_power_factor_microvolt_per_K": {"300 K": -102}}, "gap_of_these_bands_eV": 3.95}, "ground_state": {"method": "r²SCAN", "program": "dft", "energy_above_hull_meV_per_atom": 0, "magnetic_order": "none"}, "notes_on_the_results": {"notes": ["The bands are r²SCAN's, corrected by a fit to HSE06's own levels at 45 k-points. Near the edges the fit misses a point that is left out of it by about 5 meV, on average.", "The bands have a gap of 3.95 eV, against a gap of 2.86 eV in r²SCAN with spin–orbit coupling.", "Within 0.3 eV of their bottom, the conduction bands have minima at a point near k = (0.5, 0, −0.21) (2 valleys) and at the zone-boundary point k = (0, 1, 0) (one valley, 0.11 eV higher). Here k is in the reciprocal axes of the conventional cell. Valleys with a barrier of under 15 meV between them count as one.", "The highest power factor is sought among the dopings of 10¹⁷ to 10²¹ per cm³ that give the coefficient the carriers' own sign, and leave the Fermi level within 0.5 eV of the gap. At 900 K it is still rising at one of those limits. At 300 K its coefficient is under 100 μV/K in size, so the carriers' own conduction of heat would leave a poor thermoelectric."]}, "run_times": {"this_property": ["r²SCAN+SOC single point with band energies, 5 runs (11 atoms, 60 k-points): from 9 s (bands at 11 k-points) to 19 s (bands at 118 k-points) on 16 vCPUs (AMD EPYC), summing to 71 s.", "Gaussian-process model of a hybrid's correction to the bands, 3 runs: 2 s each on 4 vCPUs (AMD EPYC), summing to 6 s.", "HSE06+SOC single point with band energies, 2 runs (11 atoms, 24 k-points, light settings): 46 s (bands at 15 k-points) and 63 s (bands at 19 k-points) on 16 vCPUs (AMD EPYC).", "BoltzTraP2, band interpolation and Boltzmann transport (11 atoms, 9 bands, 293 irreducible k-points): 5 s on 4 vCPUs (AMD EPYC).", "BoltzTraP2, band interpolation and search for valleys (11 atoms, 9 bands, 293 irreducible k-points): 2 s on 4 vCPUs (AMD EPYC).", "Together these used 49 vCPU-minutes."]}}